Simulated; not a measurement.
{"formula": "ScZrAl2", "space_group": "Pmmm", "property": "Bader charges", "method": {"name": "r²SCAN, with Bader's analysis of the density", "program": "our DFT code", "known_error": "In our tests on over 100 crystals, our DFT code's and VASP's mean charges of an element differed by 0.01 e in the median, and by about 0.3 e at most, in perchlorates, where our DFT code's match a calculation with all the electrons."}, "notes": ["A Bader charge is not an oxidation state: in a salt it's usually smaller, and in an alloy it also counts how the atoms share the space.", "Our own script averages the atoms' charges, and gives any maximum of the density on a bond between two like atoms of a non-metal or metalloid to those atoms.", "Electrons between the atoms, as in an electride, count as an atom's unless the density has a maximum there."], "caution": "The crystal's structure or ground state is in some doubt; see the notes after the results.", "values": {"mean_charges_e": {"Sc": 1.25, "Zr": 0.73, "Al": -0.99}, "mean_basin_volumes_Å3": {"Sc": 12.6, "Zr": 18.2, "Al": 23.2}}, "structure": {"cell": {"a": 3.039, "b": 4.16, "c": 6.102}, "sites": [["Sc", "1a", 0, 0, 0], ["Zr", "1c", 0, 0, 0.5], ["Al", "2t", 0.5, 0.5, 0.2517]], "relaxed_in": "r²SCAN", "starting_structure": "a calculated one from the Alexandria database"}, "ground_state": {"method": "r²SCAN", "program": "our DFT code", "energy_above_hull_meV_per_atom": 43, "magnetic_order": "antiferromagnetic", "kind_of_order_is_decided_in_this_method": false}, "notes_on_the_results": {"notes": ["The remaining notes are on the crystal's structure and ground state.", "The magnetic order is undecided, since the lowest states are too close to rank with confidence. DFT often gives a metal weak moments that the real one lacks, so this one's may not be real."]}, "run_times": {"this_property": ["Our DFT code, r²SCAN single point with Bader charges (8 atoms, 1,344 k-points, spin-polarised): 47 s on 16 vCPUs (AMD EPYC)."]}}